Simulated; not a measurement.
{"title": "A matched pair for the selective deposition of Mo: MoCl₅, with aniline as the inhibitor, on Mo(110) and on chlorinated HfO₂", "precursor": "MoCl₅ [molybdenum pentachloride]", "inhibitor": "aniline", "co-reactant": "H₂ [hydrogen]", "series": ["Selective deposition: MoCl₅ [molybdenum pentachloride], after aniline, on two surfaces. The first is bare Mo(110), and the second is each member in turn"], "method": "Plane-wave PAW DFT, on periodic slabs. Learned potentials quenched any glass and proposed the poses and paths, and r²SCAN+rVV10 refined the lowest, so it gives the structures, bond lengths and charges. The other functionals' energies are single points on those structures, with hybrids only where the slab has a gap. A lower pose or path may exist, and only a few sorts of first reaction were searched. On a layer those were up to three sorts at what is left of the surface, and one attack on the inhibitor.", "known_errors": "Such calculations failed our test of whether they predict a measured selectivity. A kinetic rule, which we fixed beforehand, turned their energies into a call of growth on one surface, on the other, or with no selectivity. It was right for 22 of 50 published cases (44%), where always saying “no selectivity” is right for 25. Of the 25 selective cases it got 6 and had 3 backwards, and it called 9 of the other 25 selective. Where all the functionals agreed it was right for 19 of 38. On 24 further cases it got 11, as does that same guess. This tests the slabs, the energies and that rule together, and says nothing of any one energy's accuracy. The simpler comparisons of rates that are given here weren't tested themselves, and neither they nor the methods' agreement should be read as a forecast of whether or where a film grows. Each surface is one small, ideal patch, which is taken to stay as it is. A rate is that of the most reactive site that was found, however scarce, so a face with few such sites can seem as reactive as one with many. Steps, grain boundaries, dirt, later reactions, the precursor's decomposition in the gas and the growth of nuclei are left out, so a ratio of first steps' rates isn't a film's selectivity. This method's transition states missed our check against measurements: r²SCAN+rVV10 put 18 of 19, mostly of small molecules on silicon and metals, lower against the gas than experiments do, and was off by 0.38 eV on average (76% of their mean size, or 3.7 decades in a rate at 250 °C), and rev-vdW-DF2 by 0.30 eV (59%). A second check judged r²SCAN+rVV10's mean errors by pass marks that we fixed beforehand. Its measurements are mostly of small molecules, and its desorptions mostly of weakly bound ones, near 200 K. The 55 free-energy barriers to desorption from metals were 22% off, mostly too high, which passes, but is no better than guessing one value for all (rev-vdW-DF2 was 30% off, mostly too low, and misses). Without Au and Ag r²SCAN+rVV10's error is 32%, which would miss. The 31 on bare oxides and graphite were 18% off, which passes (rev-vdW-DF2 was 29% off, and misses). The 20 prefactors of desorption were 1.5 decades off, mostly too high, which only just passes, but is no better than guessing one value for all. The 16 free-energy barriers to a first reaction on metals were 26% off, mostly too low, which misses (rev-vdW-DF2 was 26% off, mostly too low, and misses). The 14 free-energy barriers to a layer's decomposition on metals were 51% off, mostly too high, which misses, and is no better than guessing one value for all (rev-vdW-DF2 was 50% off, and misses). The worst was four times too high, in a perfect layer that left its fragments no free site, and 3 more layers gave no value. The 10 chances that a precursor reacts at a collision were 4.2 decades off, too high in 8, which misses, and is no better than guessing one value for all (rev-vdW-DF2 was 4.0 decades off, too high in 8, and misses). About half of those references are our estimates from the dose that saturates a face, whereas the calculation is for its best site. The 12 chances that H₂ or CH₄ reacts at a collision with a metal were 1.6 decades off, too high in 12, which passes (rev-vdW-DF2 was 1.0 decades off, too high in 10, and passes). The 43 full layers' densities were 27% off, which misses. On metals the outcome was right for 42 of 43 molecules that react on heating, and 18 of 27 that leave whole, which misses. Another 5 of its slowest cases hadn't ended. No rate was checked for a precursor of Mo, Ru or Hf, on a native oxide, or for any precursor on a layer.", "definitions": "Energies are electronic ones, in eV, with no zero-point term. A binding energy, a top and a reaction energy count from the surface and the molecule apart, and are negative where they lie lower. A reaction's top is its highest saddle, or what stands in for one, and its products may lie higher still. Its barrier is that top above the whole molecule's bound state, as it's given. No barrier was searched between that state and the gas or a path's start, so the desorption barrier is taken as the binding's size. A reaction's values are those of the site where its path was followed, and its product may lie lower at another. A table of the fastest reaction's rates takes each method's own fastest at each temperature. But on a layer each reaction's way in from the gas was followed too, and gives the top where it's the harder step. A layer's loss counts from the intact layer, with any co-reactant apart. It's that of one of the better-held molecules, so a weaker one may go sooner, and the last ones later. A method that has no value for it is given r²SCAN+rVV10's in the fates. Those and the uptakes are a freshly dosed layer's, before any co-reactant. A star marks what is bound to the surface, and ·H a molecule or ligand that has taken up a hydrogen.", "rates": {"about": "Rates are by transition-state theory, from each named method's energies on r²SCAN+rVV10's structures, with a value for each temperature. The spread is the range of the methods' logarithms. rev-vdW-DF2 and optB88-vdW are close kin, so their agreement shows little. Gases are ideal, with their translation, rigid rotation, symmetry number and spin. Calculated vibrations are r²SCAN+rVV10's harmonic ones, of the whole molecule and of the surface's light atoms that it engages. A small imaginary one counts as real, and any under 50 cm⁻¹ is raised to that. Vibrations from the clean face are r²SCAN+rVV10's harmonic ones for the same sort of state without the inhibitor, so they leave out any entropy that crowding takes. Estimated vibrations come from a rule of ours, which turns a gas's rigid motions into soft vibrations and is fitted to calculated ones, so their prefactors are only typical ones. On 919 calculated states, most of them outside that fit, it misses the free energy's thermal part by 12% on average (about 13-fold in a rate at 280 °C), and by far more with bulky ligands, so it's shifted to match a like calculated state where there is one. Every site is taken to cover 0.2 nm², to match the calculated one, to ignore its neighbours and to trap each molecule that strikes it while it's empty. Desorption follows from that by detailed balance. “At once” marks a constant over kT/h, about 10¹³ s⁻¹, where this theory fails and no spread is given. A reaction's rate is how fast an unreacted site is converted for good, if that were its only reaction. A product can fall back until its by-product leaves, or until a further step uses it up, which is assumed to take a second. Only the time that a site spends unreacted is counted, so a rate can exceed that step's. A reaction with no barrier, whose product lies below the bound molecule, is taken straight from the gas, with no wait as that molecule, so its rate is an upper limit. A layer's group that leaves as a molecule counts as lost only once it's in the gas. An H atom that splits off an arriving molecule on a metal is assumed not to return. The rate includes the wait for a molecule, so it can't exceed the collisions, and methods that all reach that limit may still differ on the barrier. Tunnelling, other conformers and a weakly bound molecule's free gliding are left out, so the spread isn't the whole error. These are single steps on an ideal face, and not rates of growth.", "celsius": [250, 400, 550], "pressures_Pa": {"precursor": 10, "inhibitor": 100, "co-reactant": 100}}, "surfaces": {"Mo(110)": {"is": "bare Mo(110)", "work_function_eV": {"r²SCAN+rVV10": 4.74}}, "chlorinated HfO₂": {"is": "chlorinated monoclinic HfO₂(-111), with 2.3 terminal Cl and 6.9 bridging Cl per nm²", "note": "Its Cl are crowded, as close as about 3 Å, so taking one off also releases strain.", "slab's_band_edges_from_the_vacuum_eV": {"r²SCAN+rVV10": {"highest_filled": -7.85, "lowest_empty": -4.2}, "HSE06-D3(BJ)": {"highest_filled": -8.45, "lowest_empty": -3.81}}}}, "precursor_on_the_clean_surfaces": {"Mo(110)": {"cell": "1.12 nm², 64 atoms before the gas, 3×3 k-points and 510 eV", "doubts": ["Some of these results are doubtful; see the notes after them."], "whole_molecule": {"held_by": "4 bonds between its Mo and the face's Mo and 8 bonds between its Cl and the face's Mo", "shortest_distances_Å": {"its Mo to the face's Mo": 2.58, "its Cl to the face's Mo": 2.41}, "its_most_stretched_bond": "Mo–Cl, by 16%", "bader_charge_of_the_bound_molecule_e": -1.8, "binding_energy_eV": {"r²SCAN+rVV10": -6.78, "rev-vdW-DF2": -6.31, "optB88-vdW": -6.23, "spread": "0.55 eV (8%)"}, "vibrations": "calculated", "desorption": {"log10_prefactor_per_second_at_400_C": 17.4, "log10_rate_constant_per_second": {"r²SCAN+rVV10": [-46.6, -32.3, -23.3], "rev-vdW-DF2": [-42.0, -28.8, -20.4], "optB88-vdW": [-41.3, -28.2, -19.9], "spread": [5.3, 4.1, 3.4]}}}, "fastest_reaction_by_r²SCAN+rVV10_at_400_C": {"equation": "MoCl₅ → MoCl₄* + Cl*", "doubts": ["Some of these results are doubtful; see the notes after them."], "sort": "scission of its Mo–Cl bond", "bader_charge_of_the_gas's_atoms_at_its_end_e": -2.19, "reaction_energy_eV": {"r²SCAN+rVV10": -7.56, "rev-vdW-DF2": -6.98, "optB88-vdW": -6.85, "spread": "0.71 eV (9%)"}, "vibrations": "calculated", "notes_on_the_results": {"doubts": ["No barrier was found on the path to its product, so its rate is an upper limit."]}}, "log10_rate_of_the_fastest_reaction_per_site_per_second": {"r²SCAN+rVV10": [4.1, 4.1, 4.0], "rev-vdW-DF2": [4.1, 4.1, 4.0], "optB88-vdW": [4.1, 4.1, 4.0], "spread": [0.0, 0.0, 0.0]}, "notes_on_the_results": {"doubts": ["The search for poses also met a reacted state (MoCl₅ → MoCl₃* + Cl* + Cl*) at about -7.7 eV in r²SCAN+rVV10, below the bound molecule and every product on the surface that is given. No path to it is given, so the molecule may be held more firmly than these values and rates suggest."]}}, "chlorinated HfO₂": {"cell": "1.31 nm², 120 atoms before the gas, 1×1 k-points and 540 eV", "whole_molecule": {"held_by": "1 bond between its Mo and the face's Cl", "shortest_distances_Å": {"its Mo to the face's Cl": 2.79}, "its_most_stretched_bond": "Mo–Cl, by 3%", "bader_charge_of_the_bound_molecule_e": -0.07, "binding_energy_eV": {"r²SCAN+rVV10": -0.58, "rev-vdW-DF2": -0.48, "optB88-vdW": -0.67, "HSE06-D3(BJ)": -0.82, "spread": "0.34 eV (59%)"}, "vibrations": "calculated", "desorption": {"log10_rate_constant_per_second": {"r²SCAN+rVV10": [12.7, "at once", "at once"], "rev-vdW-DF2": ["at once", "at once", "at once"], "optB88-vdW": [11.8, 12.9, "at once"], "HSE06-D3(BJ)": [10.4, 11.8, 12.7]}}}, "reactions": "None was found, of the sorts that are searched."}}, "inhibitor_on_the_clean_surfaces": {"Mo(110)": {"cell": "1.12 nm², 64 atoms before the gas, 3×3 k-points and 510 eV", "whole_molecule": {"held_by": "10 bonds between its C and the face's Mo and 1 bond between its N and the face's Mo", "shortest_distances_Å": {"its C to the face's Mo": 2.2, "its N to the face's Mo": 2.3}, "its_most_stretched_bond": "C–C, by 5%", "bader_charge_of_the_bound_molecule_e": -0.97, "binding_energy_eV": {"r²SCAN+rVV10": -3.47, "rev-vdW-DF2": -3.16, "optB88-vdW": -2.94, "spread": "0.53 eV (15%)"}, "vibrations": "calculated", "desorption": {"log10_prefactor_per_second_at_400_C": 18.8, "log10_rate_constant_per_second": {"r²SCAN+rVV10": [-14.3, -6.9, -2.2], "rev-vdW-DF2": [-11.3, -4.6, -0.3], "optB88-vdW": [-9.2, -2.9, 1.0], "spread": [5.1, 4.0, 3.2]}}}, "fastest_reaction_by_r²SCAN+rVV10_at_400_C": {"equation": "aniline → NHPh* + H*, by N–H scission", "doubts": ["Some of these results are doubtful; see the notes after them."], "sort": "scission of its N–H bond", "lengths_at_its_top_Å": {"N–H, parting": 1.4}, "bader_charge_of_the_gas's_atoms_at_its_end_e": -1.69, "barrier_eV": {"r²SCAN+rVV10": 0.92, "rev-vdW-DF2": 0.9, "optB88-vdW": 0.92, "spread": "0.02 eV (2%)"}, "top_eV": {"r²SCAN+rVV10": -2.55, "rev-vdW-DF2": -2.26, "optB88-vdW": -2.02, "spread": "0.53 eV (21%)"}, "reaction_energy_eV": {"r²SCAN+rVV10": -3.72, "rev-vdW-DF2": -3.34, "optB88-vdW": -3.16, "spread": "0.56 eV (15%)"}, "vibrations": "calculated", "log10_prefactor_per_second_at_400_C": 13.5, "notes_on_the_results": {"doubts": ["By r²SCAN+rVV10 at 400 °C its H could return within a second, so its rate holds only if that H is carried off.", "Its reaction energy is that of a lower form of the product, to which no way was calculated."]}}, "log10_rate_of_the_fastest_reaction_per_site_per_second": {"r²SCAN+rVV10": [5.3, 5.3, 5.3], "rev-vdW-DF2": [5.3, 5.3, 5.3], "optB88-vdW": [5.3, 5.3, 5.3], "spread": [0.0, 0.0, 0.0]}, "other_reactions": [{"equation": "aniline → C₆H₆N* + H*, by C–H scission", "r²SCAN+rVV10": {"reaction_energy_eV": -3.48}}]}, "chlorinated HfO₂": {"cell": "1.31 nm², 120 atoms before the gas, 1×1 k-points and 540 eV", "whole_molecule": {"held_by": "no bond or hydrogen bond, going by distances", "shortest_distances_Å": {"its N to the face's Hf": 3.46}, "bader_charge_of_the_bound_molecule_e": 0.07, "binding_energy_eV": {"r²SCAN+rVV10": -0.66, "rev-vdW-DF2": -0.6, "optB88-vdW": -0.76, "HSE06-D3(BJ)": -0.76, "ωB97M-V": -0.73, "spread": "0.16 eV (24%)"}, "vibrations": "calculated", "desorption": {"log10_prefactor_per_second_at_400_C": 16.9, "log10_rate_constant_per_second": {"r²SCAN+rVV10": [11.9, 13.0, "at once"], "rev-vdW-DF2": [12.5, "at once", "at once"], "optB88-vdW": [11.0, 12.3, 13.1], "HSE06-D3(BJ)": [11.0, 12.3, 13.1], "ωB97M-V": [11.2, 12.5, "at once"], "spread": [1.5, null, null]}}}, "fastest_reaction_by_r²SCAN+rVV10_at_400_C": {"equation": "Cl* + aniline → NHPh* + HCl", "doubts": ["Some of these results are doubtful; see the notes after them."], "sort": "condensation of its N–H with the face's Cl", "lengths_at_its_top_Å": {"H–N, parting": 1.07, "H–Cl, forming": 1.83, "N–Hf, forming": 2.38}, "barrier_eV": {"r²SCAN+rVV10": 1.52, "rev-vdW-DF2": 1.5, "optB88-vdW": 1.54, "HSE06-D3(BJ)": 1.44, "ωB97M-V": 1.54, "spread": "0.10 eV (7%)"}, "top_eV": {"r²SCAN+rVV10": 0.86, "rev-vdW-DF2": 0.91, "optB88-vdW": 0.79, "HSE06-D3(BJ)": 0.69, "ωB97M-V": 0.81, "spread": "0.22 eV (26%)"}, "reaction_energy_with_the_by_product_in_the_gas_eV": {"r²SCAN+rVV10": 0.86, "rev-vdW-DF2": 0.81, "optB88-vdW": 0.7, "HSE06-D3(BJ)": 0.78, "ωB97M-V": 0.79, "spread": "0.16 eV (19%)"}, "desorption_barrier_of_the_by_product_eV": {"r²SCAN+rVV10": 0.24, "rev-vdW-DF2": 0.2, "optB88-vdW": 0.26, "HSE06-D3(BJ)": 0.27, "ωB97M-V": 0.24, "spread": "0.07 eV (29%)"}, "vibrations": "calculated", "log10_prefactor_per_second_at_400_C": 11.3, "notes_on_the_results": {"doubts": ["Its saddle is very loose, or another motion's.", "A path with a saddle 0.12 eV lower was passed over, for its poorer product or its other stages."]}}, "log10_rate_of_the_fastest_reaction_per_site_per_second": {"r²SCAN+rVV10": [-9.6, -7.6, -6.3], "rev-vdW-DF2": [-10.0, -7.9, -6.5], "optB88-vdW": [-8.9, -7.0, -5.8], "HSE06-D3(BJ)": [-7.9, -6.3, -5.2], "ωB97M-V": [-9.1, -7.2, -5.9], "spread": [2.1, 1.6, 1.3]}}}, "inhibitor_layers": {"Mo(110)": {"form": "a layer of C₆H₆N from aniline, held by N–Mo and C–Mo bonds (aniline → C₆H₆N* + ½ H₂)", "molecules_in_the_cell": 4, "molecules_per_nm2": 2.6, "height_Å": 2.8, "bonds_to_the_face": {"N–Mo": {"for_each_molecule": 2.2, "mean_Å": 2.29}, "C–Mo": {"for_each_molecule": 9.5, "mean_Å": 2.43}}, "share_of_the_face_hidden_from_above": 0.93, "widest_opening_from_above_Å": 1.1, "widest_opening_with_one_missing_Å": 4.7, "energy_of_adding_the_first_eV": {"r²SCAN+rVV10": -3.3, "rev-vdW-DF2": -3.06, "optB88-vdW": -2.84, "spread": "0.46 eV (14%)"}, "loss_by_H₂": {"equation": "C₆H₆N* + H₂ → aniline + H*", "doubts": ["Some of these results are doubtful; see the notes after them."], "top_eV": {"r²SCAN+rVV10": 1.12, "rev-vdW-DF2": 1.14, "optB88-vdW": 1.23, "spread": "0.11 eV (10%)"}, "note": "In r²SCAN+rVV10 its top is crossed far faster than this, and the rate is set by the escape of what leaves.", "reaction_energy_with_the_by_product_adsorbed_eV": {"r²SCAN+rVV10": -0.27, "rev-vdW-DF2": -0.11, "optB88-vdW": -0.04, "spread": "0.23 eV (85%)"}, "reaction_energy_with_the_by_product_in_the_gas_eV": {"r²SCAN+rVV10": 2.42, "rev-vdW-DF2": 2.2, "optB88-vdW": 2.02, "spread": "0.40 eV (17%)"}, "the_same_with_the_product_settled_to_a_lower_form_which_the_rates_do_not_use_eV": {"r²SCAN+rVV10": 2.03, "rev-vdW-DF2": 1.83, "optB88-vdW": 1.66, "spread": "0.37 eV (18%)"}, "vibrations": "calculated", "notes_on_the_results": {"doubts": ["A stretch of its way has no located saddle, and a higher one may lie there.", "One of its bonds parts where no saddle was located, so its saddle is that of another stage.", "The layer is crowded, in that its weakest molecule gains 0.5 eV less than a lone one in r²SCAN+rVV10. Any one molecule's loss can relieve that, so a fast loss may only thin the layer."]}}}, "chlorinated HfO₂": {"no_layer": "No layer was built, since by r²SCAN+rVV10 the whole molecule leaves within a second even at 100 °C, and no reaction that was found would leave a lasting product within an hour at 1 kPa and up to 400 °C."}}, "precursor_on_a_full_layer": {"Mo(110)": {"cell": "1.54 nm², with 140 atoms in the slab and its layer, 2×2 k-points and a cutoff of 510 eV", "doubts": ["Some of these results are doubtful; see the notes after them."], "whole_molecule": {"held_by": "the charge that it has traded with the surface, with hydrogen bonding of its Cl to an inhibitor's H", "shortest_distances_Å": {"its Cl to an inhibitor's H": 2.27}, "height_of_its_Mo_above_the_undisturbed_layer's_highest_heavy_atom_Å": 3.3, "bader_charge_of_the_bound_molecule_e": -0.88, "binding_energy_eV": {"r²SCAN+rVV10": -2.32, "rev-vdW-DF2": -1.84, "optB88-vdW": -2.09, "spread": "0.48 eV (21%)"}, "vibrations": "estimated", "desorption": {"log10_prefactor_per_second_at_400_C": 16.8, "log10_rate_constant_per_second": {"r²SCAN+rVV10": [-4.1, 0.6, 3.5], "rev-vdW-DF2": [0.5, 4.1, 6.4], "optB88-vdW": [-2.0, 2.3, 4.9], "spread": [4.6, 3.5, 2.9]}}}, "fastest_reaction_by_r²SCAN+rVV10_at_400_C": {"equation": "[C₆H₅N]H* + MoCl₅ → [C₆H₅N]MoCl₄* + HCl, where the inhibitor's group is in square brackets", "sort": "an attack at the inhibitor's own N–H", "lengths_at_its_top_Å": {"N–H, parting": 1.53, "H–Cl, forming": 1.43, "Mo–N, forming": 1.88}, "barrier_eV": {"r²SCAN+rVV10": 1.76, "rev-vdW-DF2": 1.5, "optB88-vdW": 1.49, "spread": "0.27 eV (15%)"}, "reaction_energy_with_the_by_product_in_the_gas_eV": {"r²SCAN+rVV10": -0.73, "rev-vdW-DF2": -0.54, "optB88-vdW": -0.74, "spread": "0.20 eV (27%)"}, "desorption_barrier_of_the_by_product_eV": {"r²SCAN+rVV10": 0.6, "rev-vdW-DF2": 0.57, "optB88-vdW": 0.63, "spread": "0.06 eV (10%)"}, "vibrations": "estimated", "log10_prefactor_per_second_at_400_C": 12.0}, "note_on_the_rates": "They take the molecule to wait as the bound ion, whose coverage isn't known. An empty site's rate, which is an upper limit, has a log10 of 2.3 at 400 °C in r²SCAN+rVV10.", "log10_rate_of_the_fastest_reaction_per_site_per_second": {"r²SCAN+rVV10": [-1.2, 1.1], "rev-vdW-DF2": [-2.4, 0.5, 0.4], "optB88-vdW": [-2.3, 0.9, 2.0]}, "notes_on_the_results": {"doubts": ["The bound precursor is partly or wholly an ion, with no bond to the face or the layer. Such ions repel, so this binding holds only for about one to a cell, and doesn't show that they would fill the sites. No hybrid checked that transfer of charge, which semilocal functionals tend to overstate."]}}}, "precursor_on_a_layer_with_one_molecule_missing": {"Mo(110)": {"cell": "1.54 nm², with 127 atoms in the slab and its layer, 2×2 k-points and a cutoff of 510 eV", "not_searched": ["No further reaction was searched, since in the learned potential the precursor reacts freely with the face itself."], "whole_molecule": {"held_by": "bonding of its Mo to the face's Mo and bonding of its Cl to the face's Mo", "shortest_distances_Å": {"its Cl to the face's Mo": 2.48, "its Mo to the face's Mo": 2.53}, "height_of_its_Mo_above_the_undisturbed_layer's_highest_heavy_atom_Å": -0.2, "bader_charge_of_the_bound_molecule_e": -2.05, "binding_energy_eV": {"r²SCAN+rVV10": -6.45, "rev-vdW-DF2": -5.9, "optB88-vdW": -5.85, "spread": "0.60 eV (9%)"}, "vibrations": "estimated", "desorption": {"log10_prefactor_per_second_at_400_C": 18.1, "log10_rate_constant_per_second": {"r²SCAN+rVV10": [-42.8, -29.2, -20.6], "rev-vdW-DF2": [-37.5, -25.1, -17.2], "optB88-vdW": [-37.0, -24.7, -16.9], "spread": [5.8, 4.5, 3.7]}}}, "fastest_reaction_by_r²SCAN+rVV10_at_400_C": {"equation": "MoCl₅ → MoCl₄* + Cl*", "doubts": ["Some of these results are doubtful; see the notes after them."], "sort": "scission of its Mo–Cl bond", "reaction_energy_eV": {"r²SCAN+rVV10": -6.49, "rev-vdW-DF2": -5.87, "optB88-vdW": -5.77, "spread": "0.72 eV (11%)"}, "vibrations": "from the clean face and estimated", "notes_on_the_results": {"doubts": ["No barrier was found on the path to its product, so its rate is an upper limit.", "That nothing hinders its way from the gas is the learned potential's finding alone."]}}, "log10_rate_of_the_fastest_reaction_per_site_per_second": {"r²SCAN+rVV10": [4.1, 4.1, 4.0], "rev-vdW-DF2": [4.1, 4.1, 4.0], "optB88-vdW": [4.1, 4.1, 4.0], "spread": [0.0, 0.0, 0.0]}}}, "comparison": {"about": "These are calculated steps on ideal slabs, and no forecast of whether or where a film grows, even where the methods agree. A rule that we built on such steps called 22 of 50 published cases of selective deposition rightly (44%), where always saying “no selectivity” gets 25. What follows comes from the same states as the rates above. The precursor's uptake is how often an empty site gains it for at least a second. Where the bound molecule stays that long, every collision is assumed to count, less any that a calculated saddle before that state turns back. Otherwise it's the collisions times the chance of its likeliest reaction that leaves its central atom there. It has a range where a product can fall back or carry that atom off, or where the whole molecule, if it ignored its neighbours, would fill most sites but leaves within a second, as the further step that uses that state up takes a second or no time. Where r²SCAN+rVV10 has a by-product leave within that second, its calculated exit is the further step, and gives no range. By our own criterion the inhibitor stays where a lone molecule takes the layer's form within 100 s at 100 Pa, and then can't return to the gas within a second. A form that loses an H to a metal, or an acidic one to a bare metallic nitride's N or a metal's adsorbed O (whose hop to the metal is assumed), stays instead unless it's over 0.2 eV uphill in free energy, with that H adsorbed or gone as H₂ at 0.1 Pa, and always where we lack the H's energy. The layer is then taken to be complete, unless heat removes one of its molecules, or takes one over the top of a scission on a metal (other than a β hydrogen's), within a second, which may only thin it, and the precursor then has no rate. Nor has it where a form that wouldn't last crosses such a top, or loses one of two fragments other than H, sooner than it returns to the gas. Otherwise, where no form stays the surface is taken to be clean, though a few molecules may still break there, and where only another form does, whose layer wasn't calculated, the precursor has no rate. A layer is full by our own cut-off on what a further molecule gains, and a missing molecule's site is as it was before the inhibitor came. Further bonds, cross-links and reactions of a molecule's leftover ligands are left out, and only a few sorts of loss were searched. A form that has given off a by-product is assumed not to return, though on a hydroxylated oxide it might, by taking a neighbouring OH's proton.", "the_inhibitor's_fate": {"Mo(110)": {"note": "These leave out its decomposition, which has no calculated rate.", "r²SCAN+rVV10": ["stays unless it decomposes", "stays unless it decomposes", "stays unless it decomposes"], "rev-vdW-DF2": ["stays unless it decomposes", "stays unless it decomposes", "stays unless it decomposes"], "optB88-vdW": ["stays unless it decomposes", "stays unless it decomposes", "stays unless it decomposes"]}, "chlorinated HfO₂": {"r²SCAN+rVV10": ["reacts too slowly to stay", "reacts too slowly to stay", "reacts too slowly to stay"], "rev-vdW-DF2": ["reacts too slowly to stay", "reacts too slowly to stay", "reacts too slowly to stay"], "optB88-vdW": ["reacts too slowly to stay", "reacts too slowly to stay", "reacts too slowly to stay"], "HSE06-D3(BJ)": ["reacts too slowly to stay", "reacts too slowly to stay", "reacts too slowly to stay"], "ωB97M-V": ["reacts too slowly to stay", "reacts too slowly to stay", "reacts too slowly to stay"]}}, "at_400_C": {"the inhibitor": "By r²SCAN+rVV10, on Mo(110) the inhibitor stays unless it decomposes, and on chlorinated HfO₂ it reacts too slowly to stay. On Mo(110) no rate is given for the layer's loss by heat. The film's own surface is like Mo(110), so in this model further doses of the inhibitor would fare on the film as they do there.", "without the inhibitor": "By r²SCAN+rVV10, on Mo(110) the precursor binds by 6.8 eV and stays, and is assumed to be taken up at every collision, which is an upper limit, as any barrier on its way in is left out. On chlorinated HfO₂ the precursor soon desorbs, and has no reaction, as far as our few DFT runs show, that leaves its central atom there."}}, "run_times": {"about": "Measured hours of all the calculations that this pair draws on, most of which other records share. A card is a GPU.", "programs": ["dft", "dft", "PET-MAD-S 1.6.0", "simple-dftd3 1.7"], "r²SCAN+rVV10": {"core_hours": 1105.34, "card_hours": 0.94}, "rev-vdW-DF2": {"core_hours": 102.4}, "optB88-vdW": {"core_hours": 106.75}, "HSE06-D3(BJ)": {"core_hours": 36.53}, "ωB97M-V": {"core_hours": 231.85}, "searches, and other runs": {"core_hours": 243.97, "card_hours": 0.14}}}